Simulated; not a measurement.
{"formula": "Y3Pd4Sn4", "space_group": "Immm", "property": "electric field gradients and quadrupole couplings", "method": {"name": "r²SCAN", "program": "our DFT code", "known_error": "In our tests on 74 crystals, 83 quadrupole couplings of various elements lay typically 10% from the measured ones, and within 25% four times in five, though small ones can be far off."}, "notes": ["The gradients are for atoms at rest. Vzz is the tensor's principal value of largest size. A coupling is the size of eQVzz/h, for the isotope's tabulated quadrupole moment Q (Stone, IAEA, INDC(NDS)-0833, 2021). A site's number counts its element's sites in the structure's order.", "Spin–orbit coupling is left out, which can move the gradients at and beside Sn. In our tests it moved some heavy elements' by next to nothing, and Bi's in Bi₂Se₃ by over half."], "caution": "Some of these results are doubtful; see the notes after them.", "structure": {"cell": {"a": 3.69, "b": 4.682, "c": 27.806}, "sites": [["Y", "2a", 0, 0, 0], ["Y", "4j", 0.5, 0, 0.3538], ["Pd", "4i", 0, 0, 0.2624], ["Pd", "4j", 0.5, 0, 0.0949], ["Sn", "4i", 0, 0, 0.4485], ["Sn", "4j", 0.5, 0, 0.1906]], "relaxed_in": "r²SCAN", "starting_structure": "a guess, made by putting other elements into a known structure and scaling its cell"}, "values": {"sites": {"Y1": {"Vzz_1e21_V_per_m2": 3.81, "asymmetry": 0.13}, "Y2": {"Vzz_1e21_V_per_m2": -2.51, "asymmetry": 0.6}, "Pd1": {"Vzz_1e21_V_per_m2": 2.3, "asymmetry": 0.32, "Vzz_axis": "along a", "isotope": "105Pd", "quadrupole_coupling_size_MHz": 36.7, "highest_NQR_line_MHz": 10.8}, "Pd2": {"Vzz_1e21_V_per_m2": 10.5, "asymmetry": 0.04, "Vzz_axis": "along a", "isotope": "105Pd", "quadrupole_coupling_size_MHz": 167, "highest_NQR_line_MHz": 50.2}, "Sn1": {"Vzz_1e21_V_per_m2": -17.8, "asymmetry": 0.38}, "Sn2": {"Vzz_1e21_V_per_m2": 16.2, "asymmetry": 0.15}}}, "ground_state": {"method": "r²SCAN", "program": "our DFT code", "energy_above_hull_meV_per_atom": 81, "magnetic_order": "none"}, "notes_on_the_results": {"notes": ["By Löwdin's projections, Pd1's d orbitals hold 9.36 electrons, and dxy + dx²−y² − (dxz + dyz)/2 − dz² is −0.08, with z along the axis of Vzz; Pd2's d orbitals hold 9.37 electrons, and dxy + dx²−y² − (dxz + dyz)/2 − dz² is −0.12, with z along the axis of Vzz. These counts move charge from anions to cations, so they compare only between sites with like neighbours, and to about 0.03 electron. A positive imbalance makes Vzz more positive, but uneven p orbitals, which aren't counted, often outweigh it.", "The gradient at Pd1 and Pd2 is what is left of large parts that cancel. In our repeats of gradients over 0.3 × 10²¹ V/m² that passed our other checks, our DFT code's and VASP's sizes differed by over a quarter at 3 of 36 sites of Pd and 12 of 55 of Pt.", "At Y1, Y2, Sn1 and Sn2, a coarser mesh of k-points may change the gradient by up to a quarter, or by 0.04 × 10²¹ V/m² where it is small.", "The remaining notes are on the crystal's structure and ground state.", "The crystal's relaxation moved far from the starting structure."]}, "run_times": {"this_property": ["Our DFT code, r²SCAN single point with electric field gradients (11 atoms, 880 k-points): 20 s on 16 vCPUs (AMD EPYC).", "Our DFT code, r²SCAN single point with electric field gradients (11 atoms, 392 k-points): 50 s on 4 vCPUs (Intel Xeon).", "Our DFT code, r²SCAN single point (11 atoms, 392 k-points): 62 s on 4 vCPUs (AMD EPYC).", "Together these used 13 vCPU-minutes."]}}